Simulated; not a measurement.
{"fragment": "Mo(HN(CH3)2)(N(CH3)2)2N", "formula": "MoC6H19N4", "face": "β-Mo₂N(001)", "about": "Part of a network of reactions for the thermal atomic layer deposition of Mo2N on itself. The slab was cut from the crystal at rev-vdW-DF2's lattice (a = 4.244, c = 7.987 Å), and is 10.3 Å thick, with its lowest 67% of atoms held and Mo and N outermost. In rev-vdW-DF2 it had the lowest surface energy of 12 endings with the film's own formula, of 8 low-index faces that aren't polar, each in its smallest cell. In rev-vdW-DF2's tests of this slab with Cl, CO and an adatom, a finer k-mesh than the energies' moved an energy of adsorption by up to 0.03 eV (1.3%), a wider cell (where the site was the same) by 0.01 eV (0.4%), and more held layers by 0.01 eV (0.6%), where the percentages are of those energies' mean size. In rev-vdW-DF2 3.5% of the bulk crystal's phonon modes are imaginary, down to 125i cm⁻¹, so it may distort, though this slab didn't. By that functional's static energies this ending would take up more N wherever the film is stable, so a lone fragment here binds to a face that would probably be partly covered. Vibrations are taken on a rigid slab, so by the reduced mass the stretch of a bond to one of its N, other than H's, can be a quarter or more too low. The film is taken to be this form of the crystal, though it may grow in another, or be amorphous.", "method": "Plane-wave PAW DFT. rev-vdW-DF2 made the structures and vibrations, from starts that learned potentials proposed, and r²SCAN+rVV10, optB88-vdW and RPBE are single points on those structures. optB88-vdW is close kin to rev-vdW-DF2, so their agreement shows little, and RPBE has no dispersion, so it binds large fragments too weakly. A star marks what is adsorbed. Each fragment is alone in its cell on a clean face, where a film that grows is crowded and rough. Energies are electronic, with no zero-point energy unless they say so. The slab is Mo108N54, with its lowest 108 atoms held, in a cell of 1.62 nm² by 30 Å, with a dipole correction. Its k-mesh is 2×2 shifted for structures and 2×2 shifted for energies, which are extrapolated from a Gaussian smearing of 0.2 eV. Each energy had a search for lower electronic states. rev-vdW-DF2's also tested for a magnet, and the other methods have spin only where it found one. Free molecules and solids were relaxed in rev-vdW-DF2 too, in cells and meshes of their own, and each method has one cutoff for them and the slab. Atoms count as bonded within 1.22 times the sum of their covalent radii plus 0.1 Å, and hollows of different stacking aren't told apart. Wavenumbers are with the slab held still, so by the reduced mass the stretch of a bond to one of its atoms is too low, by up to about half where that atom is much the lighter.", "search": "The learned potential PET-MAD relaxed 112 starts, which were made by docking it at random sites. It then tried 96 changes to the lowest. Another learned potential relaxed 144 more starts. DFT relaxed 4 of the proposed structures.", "known_errors": ["Against 9 binding energies of H, O and small molecules on Ru, Rh and Ir, derived from measurements, the mean absolute error was 0.33 eV (29% of the mean size) in rev-vdW-DF2, 0.49 (43%) in r²SCAN+rVV10, 0.33 (29%) in optB88-vdW and 0.29 (25%) in RPBE. In rev-vdW-DF2, all of them were too strong. RPBE's error is mostly that of NH₃ and two alkanes, which it binds too weakly or not at all. In rev-vdW-DF2, 7 differences between them of over 0.2 eV (0.61 on average) were 25% off, and 100% had the right sign. So rev-vdW-DF2 missed our pass mark (0.2 eV and 25%, with differences under 50% off and 85% right in sign). Trends between faces are barely tested. No measured case had a halogen, a precursor or a large ligand, or was on Mo or a compound.", "In all 26 whole reactions that were checked against tabulated enthalpies (of metal halides, carbonyls and RuO₄), all four methods put the way from the gaseous precursor to the film too far uphill, by a mean 1.6 to 1.9 eV a molecule (47% to 57% of the mean size). Their spread doesn't show this error, and how it's shared among the steps is unknown.", "A random 75 early fragments were searched again, about three times as hard and from another seed. In rev-vdW-DF2 that found a state over 0.1 eV lower (3% of a mean formation energy) in 6 of them, by at most 0.8 eV. The larger ones among them had had about 50 to 65 starts on PET-MAD, where later ones have 112."], "first_starts_that_became_something_else_on_PET-MAD": {"Mo(N(CH3)2)2N* + HN(CH3)2*": 13, "Mo(HN(CH3)2)(N(CH3)2)N* + N(CH3)2*": 6}, "formation_energy_eV": {"reaction": "Mo(solid) + 6 CH4(g) + 4 NH3(g) → Mo(HN(CH3)2)(N(CH3)2)2N* + 8.5 H2(g)", "rev-vdW-DF2": 2.24, "r²SCAN+rVV10": 2.64, "optB88-vdW": 1.84, "RPBE": 6.39, "range": "4.55 eV, 139% of their mean size (0.80 eV without RPBE)", "signs": "agree"}, "in_rev-vdW-DF2": {"bonded": "Mo to 4 Mo; N to 1 Mo (×3)", "bonds_to_the_slab_Å": {"Mo1–Mo(s)": [2.85, 2.87, 2.89, 3.07], "N16–Mo(s)": [2.18], "N25–Mo(s)": [2.18], "N30–Mo(s)": [2.05]}, "own_bonds_Å": {"Mo1–N6": 2.33, "C2–N6": 1.48, "N6–C8": 1.48, "Mo1–N16": 2.21, "C12–N16": 1.47, "N16–C17": 1.48, "Mo1–N25": 2.22, "C21–N25": 1.47, "N25–C26": 1.47, "Mo1–N30": 1.73}, "bader_charge_e": -0.63, "bader_charges_e": {"Mo1": 1.31, "C2": 0.31, "N6": -0.99, "C8": 0.29, "C12": 0.31, "N16": -1.09, "C17": 0.3, "C21": 0.3, "N25": -1.09, "C26": 0.3, "N30": -0.97}, "work_function_eV": {"clean": 4.16, "with_it": 2.94}, "d_band_centre_of_the_bonded_atoms_when_clean_eV": -0.31, "largest_move_of_a_slab_atom_Å": 0.15, "wavenumbers_cm-1": "51 71 93 103 116 120 143 148 163 173 187 199 227 233 245 254 278 280 287 298 300 307 340 359 365 382 421 442 453 464 508 514 854 874 906 912 985 997 1005 1009 1044 1056 1060 1102 1104 1106 1111 1117 1186 1191 1192 1239 1362 1366 1385 1390 1393 1397 1407 1413 1417 1425 1427 1428 1431 1440 1444 1448 1454 1458 1461 2764 2792 2809 2825 2832 2865 2881 2904 2923 2925 3013 3016 3017 3019 3050 3051 3056 3063 3364", "poses_and_their_eV_above_it_on_the_structures_mesh": [["Mo to 4 Mo; N to 1 Mo (×3)", 0.0], ["Mo to 4 Mo; N to 1 Mo (×3)", 0.28], ["Mo to 4 Mo; N to 1 Mo (×2); N to 2 Mo", 0.6], ["Mo to 4 Mo; N to 1 Mo (×2); N to 2 Mo", 0.64]], "structure_Å": "Mo1 0.00 0.00 1.86; C2 0.10 0.48 5.06; H3 -0.07 1.57 5.02; H4 1.16 0.29 4.82; H5 -0.12 0.12 6.07; N6 -0.76 -0.18 4.05; H7 -0.59 -1.19 4.15; C8 -2.20 0.03 4.35; H9 -2.41 1.10 4.39; H10 -2.81 -0.42 3.56; H11 -2.47 -0.42 5.32; C12 -1.37 2.81 2.59; H13 -1.30 2.89 3.69; H14 -1.50 3.85 2.21; H15 -2.27 2.24 2.32; N16 -0.16 2.19 2.03; C17 0.99 2.91 2.60; H18 0.98 3.98 2.27; H19 0.95 2.92 3.70; H20 1.93 2.45 2.29; C21 0.96 -2.86 2.68; H22 1.90 -2.46 2.30; H23 0.92 -3.96 2.50; H24 0.93 -2.71 3.78; N25 -0.19 -2.20 2.03; C26 -1.40 -2.81 2.59; H27 -1.50 -3.87 2.25; H28 -2.30 -2.27 2.27; H29 -1.37 -2.86 3.70; N30 1.73 -0.01 1.78; Mo(s) -2.20 -0.02 -0.28; Mo(s) 1.96 -0.01 -0.26; Mo(s) -0.16 -2.04 -0.15; Mo(s) -0.17 2.01 -0.15"}, "run_times": ["a search for a fragment's poses with the learned potential PET-MAD (192 atoms): 1,501 s on 16 vCPUs (AMD EPYC).", "relaxations with a learned potential, and not DFT (192 atoms): 39 s on one shared H100.", "rev-vdW-DF2 relaxation of a slab, 5 runs (162 to 192 atoms): 446 to 1,807 s each on 16 vCPUs (AMD EPYC, Intel Xeon).", "rev-vdW-DF2 single point on a slab, with a search for lower electronic states, 3 runs (162 to 192 atoms): 199 to 1,471 s each on 16 vCPUs (AMD EPYC, Intel Xeon).", "r²SCAN+rVV10 single point on a slab, with a search for lower electronic states, 2 runs (162 to 192 atoms): 355 to 519 s each on 16 vCPUs (AMD EPYC, Intel Xeon).", "optB88-vdW single point on a slab, with a search for lower electronic states, 2 runs (162 to 192 atoms): 121 to 177 s each on 16 vCPUs (AMD EPYC).", "RPBE single point on a slab, with a search for lower electronic states, 2 runs (162 to 192 atoms): 101 to 103 s each on 16 vCPUs (AMD EPYC, Intel Xeon).", "rev-vdW-DF2 force constants of an adsorbate by finite differences in the DFT code, 5 runs (192 atoms): 1,814 to 2,527 s each on 16 vCPUs (AMD EPYC)."]}